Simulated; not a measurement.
{"material": "β-Al₀.₅In₀.₅GaO₃/β-Al₁.₅In₀.₅O₃ on β-Al₁.₂₅In₀.₅Ga₀.₂₅O₃(001)", "family": "junctions of β-Ga₂O₃'s alloys", "design": {"substrate": "beta-Al1.25In0.5Ga0.25O3", "face": "001", "first": "beta-Al0.5In0.5GaO3", "second": "beta-Al1.5In0.5O3"}, "junction": "β-Al₀.₅In₀.₅GaO₃/β-Al₁.₅In₀.₅O₃ on β-Al₁.₂₅In₀.₅Ga₀.₂₅O₃(001)", "structure": "β-gallia", "substrate": "β-Al₁.₂₅In₀.₅Ga₀.₂₅O₃", "face": "(001)", "method": {"program": "dft", "version": "0.2.0 for most permittivities and relaxations of superlattices", "settings": "PAW at 520 eV. Each layer is relaxed in r²SCAN as a strained bulk crystal. Its band edges are those of a dielectric-dependent hybrid, which is PBE0 with its share of exact exchange set once to the inverse of the layer's electronic permittivity in r²SCAN. r²SCAN adds the shifts from a finer k-mesh and from spin–orbit coupling. The potentials at the atoms of an r²SCAN superlattice line up the two layers, whose middles are held while the interfaces relax, and the barriers are the mean of its two interfaces'."}, "check_against_measurements": {"summary": "The barrier for electrons was compared with 10 measured junctions of β-(Al,Ga)₂O₃ on β-Ga₂O₃ (Bhuiyan et al., 2020, 2021 and 2023; Wakabayashi et al., 2018), each a valence offset from photoemission plus measured gaps, with up to 52% Al, which was rounded to eighths. Its mean error was 0.07 eV in a value and 0.12 eV in a change between two junctions, but nine of the ten come from one laboratory and are uncertain by 0.15 to 0.2 eV, and four are on (100), which isn't offered here since its calculated value depends by up to 0.2 eV on where the alloy's cell is cut. The barrier for holes, on which the type of alignment rests, failed its check, and the face's effect, alloys with In or more Al, other substrates and the gaps are unchecked.", "properties": {"barrier for electrons": {"bar": "met", "least_change_taken_as_resolved": "0.2 eV"}}, "failed": {"barrier for holes": "an error in a change of 0.133 eV, against a bar of 0.06 and 0.125 for predicting no change"}}, "warnings": "An alloy is one small ordered cell, the interfaces are undoped, and the atoms don't vibrate. Whether a layer could be grown, or would relax its strain, separate or take another structure, is untested.", "definitions": "The barrier for electrons is the second layer's conduction edge less the first's, and that for holes is the first's valence edge less the second's. Of the four methods, the last is the result, and the only one that the check against measurements speaks of. The substrate only sets the lattice in the plane. Strain is positive under tension, against a lattice that in an alloy is interpolated linearly between calculated ones.", "barriers_from_the_first_layer_into_the_second_eV": {"r²SCAN": {"electrons": 0.74, "holes": 0.189}, "HSE06": {"electrons": 0.676, "holes": 0.238}, "dielectric-dependent hybrid": {"electrons": 0.803, "holes": 0.49}, "that hybrid with spin–orbit coupling": {"electrons": 0.803, "holes": 0.49}}, "calculated_alignment": "straddling (type I)", "layers": [{"material": "β-Al₀.₅In₀.₅GaO₃", "is_an_ordered_model_of_an_alloy": true, "strains_along_the_cell_vectors_in_the_plane_percent": [-1.34, -1.55], "principal_strains_in_the_plane_percent": [-1.55, -1.34], "strain_along_the_growth_percent": 1.32, "mean_bonds_A": {"In–O": 2.134, "Al–O": 1.96, "Ga–O in tetrahedra": 1.843}, "electronic_permittivity_r2scan": 3.63, "share_of_exact_exchange": 0.276, "orbitals_of_the_edges_r2scan": {"valence": {"O 2p": 0.984, "Ga 3d": 0.01}, "conduction": {"O 2s": 0.281, "O 2p": 0.088, "In 5s": 0.233, "In 5p": 0.012, "Al 3s": 0.073, "Ga 4s": 0.304, "Ga 4p": 0.008}}, "gap_eV": {"r²SCAN": 2.738, "HSE06": 3.811, "dielectric-dependent hybrid": 4.787, "that hybrid with spin–orbit coupling": 4.789}, "structure_before_relaxing_A": {"symbols": ["O", "O", "O", "O", "O", "O", "O", "O", "O", "O", "O", "O", "In", "Al", "In", "Al", "Ga", "Ga", "Ga", "Ga"], "cell": [[12.339, 0.0, 0.0], [0.0, 3.052, 0.0], [-1.320971, 0.0, 5.769049]], "positions": [[1.890628, 0.0, 0.634595], [8.060128, 1.526, 0.634595], [5.780655, 0.0, 1.482646], [11.950155, 1.526, 1.482646], [9.627089, 0.0, 2.521074], [3.457589, 1.526, 2.521074], [1.390941, 0.0, 3.247974], [7.560441, 1.526, 3.247974], [5.237375, 0.0, 4.286403], [-0.932125, 1.526, 4.286403], [9.127401, 0.0, 5.134453], [2.957901, 1.526, 5.134453], [7.728955, 0.0, 1.811481], [1.559455, 1.526, 1.811481], [3.289074, 0.0, 3.957567], [9.458574, 1.526, 3.957567], [10.957691, 0.0, 1.182655], [4.788191, 1.526, 1.182655], [0.060338, 0.0, 4.586394], [6.229838, 1.526, 4.586394]]}, "structure_after_relaxing_A": {"symbols": ["O", "O", "O", "O", "O", "O", "O", "O", "O", "O", "O", "O", "In", "Al", "In", "Al", "Ga", "Ga", "Ga", "Ga"], "cell": [[12.339, 0.0, 0.0], [0.0, 3.052, 0.0], [-1.3159, 0.0, 5.794496]], "positions": [[1.741887, 0.0, 0.630577], [8.209573, 1.526, 0.585952], [5.65311, -0.0, 1.469189], [11.955648, 1.526, 1.458674], [9.789434, 0.0, 2.665806], [3.291685, 1.526, 2.340801], [1.233666, -0.0, 3.12869], [7.731415, 1.526, 3.453695], [5.369991, 0.0, 4.325307], [-0.932547, 1.526, 4.335823], [9.281213, -0.0, 5.16392], [2.813527, 1.526, 5.208544], [7.747278, -0.0, 1.921004], [1.424152, 1.526, 1.740228], [3.275822, 0.0, 3.873492], [9.598948, 1.526, 4.054268], [10.974842, -0.0, 1.191017], [4.677962, 1.526, 1.127535], [0.048258, 0.0, 4.603479], [6.345138, 1.526, 4.666961]]}}, {"material": "β-Al₁.₅In₀.₅O₃", "is_an_ordered_model_of_an_alloy": true, "strains_along_the_cell_vectors_in_the_plane_percent": [0.46, 0.56], "principal_strains_in_the_plane_percent": [0.46, 0.56], "strain_along_the_growth_percent": 0.39, "mean_bonds_A": {"In–O": 2.145, "Al–O": 1.975, "Al–O in tetrahedra": 1.777}, "electronic_permittivity_r2scan": 3.22, "share_of_exact_exchange": 0.311, "orbitals_of_the_edges_r2scan": {"valence": {"O 2p": 0.969, "Al 3p": 0.02}, "conduction": {"O 2s": 0.282, "O 2p": 0.091, "In 5s": 0.323, "In 5p": 0.019, "Al 3s": 0.277, "Al 3p": 0.008}}, "gap_eV": {"r²SCAN": 3.667, "HSE06": 4.725, "dielectric-dependent hybrid": 6.08, "that hybrid with spin–orbit coupling": 6.082}, "structure_before_relaxing_A": {"symbols": ["O", "O", "O", "O", "O", "O", "O", "O", "O", "O", "O", "O", "In", "Al", "In", "Al", "Al", "Al", "Al", "Al"], "cell": [[12.339, 0.0, 0.0], [0.0, 3.052, 0.0], [-1.296042, 0.0, 5.606629]], "positions": [[1.89337, 0.0, 0.616729], [8.06287, 1.526, 0.616729], [5.787061, 0.0, 1.440904], [11.956561, 1.526, 1.440904], [9.637983, 0.0, 2.450097], [3.468483, 1.526, 2.450097], [1.404976, 0.0, 3.156532], [7.574476, 1.526, 3.156532], [5.255897, 0.0, 4.165725], [-0.913603, 1.526, 4.165725], [9.149588, 0.0, 4.9899], [2.980088, 1.526, 4.9899], [7.736783, 0.0, 1.760482], [1.567283, 1.526, 1.760482], [3.306175, 0.0, 3.846148], [9.475675, 1.526, 3.846148], [10.962801, 0.0, 1.149359], [4.793301, 1.526, 1.149359], [0.080157, 0.0, 4.45727], [6.249657, 1.526, 4.45727]]}, "structure_after_relaxing_A": {"symbols": ["O", "O", "O", "O", "O", "O", "O", "O", "O", "O", "O", "O", "In", "Al", "In", "Al", "Al", "Al", "Al", "Al"], "cell": [[12.339, 0.0, 0.0], [0.0, 3.052, 0.0], [-1.246937, 0.0, 5.645796]], "positions": [[1.687446, 0.0, 0.545314], [8.087409, 1.526, 0.525115], [5.595563, 0.0, 1.445402], [11.927932, 1.526, 1.42906], [9.842643, 0.0, 2.555415], [3.332509, 1.526, 2.225174], [1.24942, 0.0, 3.09038], [7.759554, 1.526, 3.420622], [5.4965, 0.0, 4.200394], [-0.83587, 1.526, 4.216736], [9.404617, 0.0, 5.100482], [3.004654, 1.526, 5.12068], [7.753043, 0.0, 1.876256], [1.429433, 1.526, 1.672436], [3.33902, 0.0, 3.76954], [9.66263, 1.526, 3.97336], [11.049614, 0.0, 1.195732], [4.732905, 1.526, 1.12937], [0.042449, 0.0, 4.450064], [6.359158, 1.526, 4.516426]]}}], "superlattice": {"thicknesses_A": {"β-Al₀.₅In₀.₅GaO₃": 14.5, "β-Al₁.₅In₀.₅O₃": 14.1}, "atoms_held": [1, 4, 7, 10, 13, 16, 19, 21, 23, 25, 26, 28, 31, 34, 37, 39, 41, 44, 46, 48, 51, 53, 54, 56, 58, 60, 63, 66, 69, 72, 75, 78, 80, 82, 85, 88, 91, 93, 95, 98], "structure_before_relaxing_A": {"symbols": ["O", "O", "O", "O", "O", "O", "O", "O", "O", "O", "O", "O", "O", "O", "O", "O", "O", "O", "O", "O", "O", "O", "O", "O", "O", "O", "O", "O", "O", "O", "In", "In", "In", "Al", "Al", "Al", "In", "In", "Al", "Al", "Ga", "Ga", "Ga", "Ga", "Ga", "Ga", "Ga", "Ga", "Ga", "Ga", "O", "O", "O", "O", "O", "O", "O", "O", "O", "O", "O", "O", "O", "O", "O", "O", "O", "O", "O", "O", "O", "O", "O", "O", "O", "O", "O", "O", "O", "O", "In", "In", "Al", "Al", "In", "In", "In", "Al", "Al", "Al", "Al", "Al", "Al", "Al", "Al", "Al", "Al", "Al", "Al", "Al"], "cell": [[12.339, 0.0, 0.0], [0.0, 3.052, 0.0], [5.931908, 0.0, 28.60073]], "positions": [[1.741887, 0.0, 0.630577], [12.764987, 0.0, 6.425073], [11.449087, 0.0, 12.219569], [8.209573, 1.526, 0.585952], [6.893673, 1.526, 6.380448], [5.577773, 1.526, 12.174944], [5.65311, 0.0, 1.469189], [4.33721, 0.0, 7.263685], [3.02131, 0.0, 13.058181], [11.955648, 1.526, 1.458674], [10.639748, 1.526, 7.25317], [9.323848, 1.526, 13.047666], [9.789434, 0.0, 2.665806], [8.473534, 0.0, 8.460302], [7.157634, 0.0, 14.254798], [3.291685, 1.526, 2.340801], [1.975785, 1.526, 8.135297], [12.998885, 1.526, 13.929793], [1.233666, 0.0, 3.12869], [12.256766, 0.0, 8.923186], [7.731415, 1.526, 3.453695], [6.415515, 1.526, 9.248191], [5.369991, 0.0, 4.325307], [4.054091, 0.0, 10.119803], [11.406453, 1.526, 4.335823], [10.090553, 1.526, 10.130319], [9.281213, 0.0, 5.16392], [7.965313, 0.0, 10.958416], [2.813527, 1.526, 5.208544], [13.836627, 1.526, 11.00304], [7.747278, 0.0, 1.921004], [6.431378, 0.0, 7.7155], [5.115478, 0.0, 13.509996], [1.424152, 1.526, 1.740228], [12.447252, 1.526, 7.534724], [11.131352, 1.526, 13.32922], [3.275822, 0.0, 3.873492], [14.298922, 0.0, 9.667988], [9.598948, 1.526, 4.054268], [8.283048, 1.526, 9.848764], [10.974842, 0.0, 1.191017], [9.658942, 0.0, 6.985513], [8.343042, 0.0, 12.780009], [4.677962, 1.526, 1.127535], [3.362062, 1.526, 6.922031], [14.385162, 1.526, 12.716527], [12.387258, 0.0, 4.603479], [11.071358, 0.0, 10.397975], [6.345138, 1.526, 4.666961], [5.029238, 1.526, 10.461457], [10.113228, 0.0, 17.854452], [8.866291, 0.0, 23.500248], [4.174191, 1.526, 17.834253], [15.266254, 1.526, 23.480049], [14.021345, 0.0, 18.75454], [12.774408, 0.0, 24.400336], [8.014714, 1.526, 18.738198], [6.767777, 1.526, 24.383994], [5.929425, 0.0, 19.864553], [17.021488, 0.0, 25.510349], [11.758291, 1.526, 19.534312], [10.511354, 1.526, 25.180108], [10.922139, 0.0, 14.753722], [9.675202, 0.0, 20.399518], [8.428265, 0.0, 26.045314], [5.093273, 1.526, 15.083964], [16.185336, 1.526, 20.72976], [14.938399, 1.526, 26.375556], [15.169219, 0.0, 15.863736], [13.922282, 0.0, 21.509532], [12.675345, 0.0, 27.155328], [8.836849, 1.526, 15.880078], [7.589912, 1.526, 21.525874], [6.342975, 1.526, 27.17167], [6.738336, 0.0, 16.763824], [5.491399, 0.0, 22.40962], [16.583462, 0.0, 28.055416], [12.677373, 1.526, 16.784022], [11.430436, 1.526, 22.429818], [10.183499, 1.526, 28.075614], [16.178825, 0.0, 19.185394], [14.931888, 0.0, 24.83119], [9.855215, 1.526, 18.981574], [8.608278, 1.526, 24.62737], [13.011739, 0.0, 15.432882], [11.764802, 0.0, 21.078678], [10.517865, 0.0, 26.724474], [6.996349, 1.526, 15.636702], [5.749412, 1.526, 21.282498], [16.841475, 1.526, 26.928294], [7.136396, 0.0, 18.50487], [5.889459, 0.0, 24.150666], [13.158687, 1.526, 18.438508], [11.91175, 1.526, 24.084304], [9.715168, 0.0, 16.113406], [8.468231, 0.0, 21.759202], [7.221294, 0.0, 27.404998], [3.692877, 1.526, 16.179768], [14.78494, 1.526, 21.825564], [13.538003, 1.526, 27.47136]]}, "structure_after_relaxing_A": {"symbols": ["O", "O", "O", "O", "O", "O", "O", "O", "O", "O", "O", "O", "O", "O", "O", "O", "O", "O", "O", "O", "O", "O", "O", "O", "O", "O", "O", "O", "O", "O", "In", "In", "In", "Al", "Al", "Al", "In", "In", "Al", "Al", "Ga", "Ga", "Ga", "Ga", "Ga", "Ga", "Ga", "Ga", "Ga", "Ga", "O", "O", "O", "O", "O", "O", "O", "O", "O", "O", "O", "O", "O", "O", "O", "O", "O", "O", "O", "O", "O", "O", "O", "O", "O", "O", "O", "O", "O", "O", "In", "In", "Al", "Al", "In", "In", "In", "Al", "Al", "Al", "Al", "Al", "Al", "Al", "Al", "Al", "Al", "Al", "Al", "Al"], "cell": [[12.339, 0.0, 0.0], [0.0, 3.052, 0.0], [5.931908, 0.0, 28.60073]], "positions": [[1.708693, -0.0, 0.583723], [12.764987, 0.0, 6.425073], [11.438632, 0.0, 12.228502], [8.13859, 1.526, 0.554474], [6.893673, 1.526, 6.380448], [5.575148, 1.526, 12.187378], [5.655879, 0.0, 1.532286], [4.33721, 0.0, 7.263685], [3.023532, -0.0, 13.020587], [11.963034, 1.526, 1.490772], [10.639748, 1.526, 7.25317], [9.319655, 1.526, 13.04285], [9.785363, 0.0, 2.669285], [8.473534, 0.0, 8.460302], [7.160318, 0.0, 14.257118], [3.280784, 1.526, 2.33261], [1.975785, 1.526, 8.135297], [12.995641, 1.526, 13.921217], [1.236382, -0.0, 3.125779], [12.256766, 0.0, 8.923186], [7.733432, 1.526, 3.453946], [6.415515, 1.526, 9.248191], [5.361736, 0.0, 4.343595], [4.054091, 0.0, 10.119803], [11.402403, 1.526, 4.339154], [10.090553, 1.526, 10.130319], [9.281213, 0.0, 5.16392], [7.961607, -0.0, 10.955631], [2.813527, 1.526, 5.208544], [13.814457, 1.526, 10.99518], [7.759579, -0.0, 1.911092], [6.431378, 0.0, 7.7155], [5.112512, 0.0, 13.529197], [1.433408, 1.526, 1.721298], [12.447252, 1.526, 7.534724], [11.126964, 1.526, 13.337668], [3.270165, 0.0, 3.874808], [14.298922, 0.0, 9.667988], [9.592502, 1.526, 4.063861], [8.283048, 1.526, 9.848764], [10.993934, 0.0, 1.22932], [9.658942, 0.0, 6.985513], [8.338185, -0.0, 12.77265], [4.703766, 1.526, 1.16681], [3.362062, 1.526, 6.922031], [14.379964, 1.526, 12.701892], [12.387258, 0.0, 4.603479], [11.073121, 0.0, 10.401282], [6.345138, 1.526, 4.666961], [5.031264, 1.526, 10.468841], [10.10879, -0.0, 17.850886], [8.866291, 0.0, 23.500248], [4.147889, 1.526, 17.824496], [15.266254, 1.526, 23.480049], [14.021345, 0.0, 18.75454], [12.767382, 0.0, 24.415646], [8.014714, 1.526, 18.738198], [6.764126, 1.526, 24.387644], [5.929425, 0.0, 19.864553], [17.022894, -0.0, 25.506762], [11.758291, 1.526, 19.534312], [10.512785, 1.526, 25.179858], [10.925039, 0.0, 14.754469], [9.675202, 0.0, 20.399518], [8.425252, 0.0, 26.048125], [5.089188, 1.526, 15.075724], [16.185336, 1.526, 20.72976], [14.927413, 1.526, 26.367947], [15.166247, -0.0, 15.828426], [13.922282, 0.0, 21.509532], [12.676593, 0.0, 27.209127], [8.832693, 1.526, 15.87434], [7.589912, 1.526, 21.525874], [6.34951, 1.526, 27.199813], [6.728114, 0.0, 16.773879], [5.491399, 0.0, 22.40962], [16.554005, -0.0, 28.010615], [12.674326, 1.526, 16.796034], [11.430436, 1.526, 22.429818], [10.11693, 1.526, 28.048675], [16.178825, 0.0, 19.185394], [14.926377, 0.0, 24.832545], [9.855215, 1.526, 18.981574], [8.602642, 1.526, 24.634967], [13.007822, 0.0, 15.451086], [11.764802, 0.0, 21.078678], [10.528441, -0.0, 26.715318], [6.992154, 1.526, 15.646345], [5.749412, 1.526, 21.282498], [16.849466, 1.526, 26.910681], [7.138585, 0.0, 18.508204], [5.889459, 0.0, 24.150666], [13.161017, 1.526, 18.44514], [11.91175, 1.526, 24.084304], [9.710815, -0.0, 16.104469], [8.468231, 0.0, 21.759202], [7.238313, 0.0, 27.439264], [3.684944, 1.526, 16.162149], [14.78494, 1.526, 21.825564], [13.558979, 1.526, 27.50628]]}}, "run_times": ["r²SCAN relaxation of a strained layer in the DFT code, 2 runs (20 atoms): 24 to 78 s each on 16 vCPUs (AMD EPYC, Intel Xeon).", "r²SCAN bands and permittivity of a strained layer in the DFT code, 2 runs (20 atoms): 42 to 156 s each on 16 vCPUs (AMD EPYC, Intel Xeon).", "r²SCAN, HSE06, dielectric-dependent hybrid and spin–orbit levels of a strained layer in the DFT code, 2 runs (20 atoms): 83 to 109 s each on 16 vCPUs (AMD EPYC, Intel Xeon).", "r²SCAN relaxation of the superlattice (100 atoms): 102 s on 16 vCPUs (AMD EPYC)."]}